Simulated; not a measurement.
{"series": "Ag in place of Cd at the dislocations of CdTe", "what_changes": "the dislocation", "about": "These values are gathered from the members' own records, and the series may have further members that aren't given here. A pair of members is compared in the methods that have both. The methods disagree on it if two put it in opposite orders, each by more than any stated margin, and it's otherwise too close to tell if one is within that margin. Signs are counted likewise. A percentage is null where the mean size is within the margin. Agreement between methods doesn't show that they're right.", "quantities": [{"quantity": "the binding energy at the best place found, with the Fermi level at mid-gap unless a note says otherwise, in eV (positive for attraction)", "methods_and_checks": ["Plane-wave PAW DFT, on periodic arrays of dislocations 1 to 4 nm apart. r²SCAN relaxed the structures, and the other methods are single points. This kind of calculation missed its small check against measurements. In Si, r²SCAN binds neutral O 44% and neutral B 90% more strongly than measured, and neutral Au 53% more weakly, though measurements average over sites. A weaker check of sites, mostly against images of nitride alloys, passed with 9 of 10: in eight cases in GaN, AlN and diamond (four from one experiment) r²SCAN puts the solute on the observed side of the core, as its size alone would, and in GaN it picks the dislocation that gathers more Al, but not the one that gathers more Mg. Binding energies in other hosts, and the charge levels, are unchecked."], "members": [{"member": "30° Shockley partial (Cd core)", "note": "Its charge is −1 at the core and −1 in the perfect crystal. Its record lists doubts."}, {"member": "30° Shockley partial (Te core)", "note": "Its charge is +1 at the core and −1 in the perfect crystal. Its Fermi level is 57% of the way up the gap. Its record lists doubts.", "HSE06": -0.07}, {"member": "Frank partial of interstitial type (Cd core)", "note": "Its charge is +1 at the core and −1 in the perfect crystal. Its Fermi level is 65% of the way up the gap. Its record lists doubts.", "r²SCAN": 0.83, "HSE06": 0.92, "dielectric-dependent r²SCAN hybrid": 0.73}, {"member": "Frank partial of interstitial type (Te core)", "note": "Its charge is −1 at the core and −1 in the perfect crystal. Its record lists doubts.", "HSE06": 0.3, "dielectric-dependent r²SCAN hybrid": 0.3}, {"member": "perfect screw dislocation (shuffle set)", "note": "Its charge is −1 at the core and −1 in the perfect crystal.", "r²SCAN": 0.18, "HSE06": 0.19, "dielectric-dependent r²SCAN hybrid": 0.19}]}]}